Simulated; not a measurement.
{"formula": "ScZnAl", "space_group": "Imma", "property": "orbital make-up of the electronic states", "method": {"name": "r²SCAN, with Löwdin's projections of the states", "program": "our DFT code", "known_error": "In our tests on 61 crystals, our DFT code and VASP agreed within 0.05 eV on a centre and 1 point on a share nine times in ten, but another choice of orbitals often changes a share by 10 to 60% of itself, and typically moves a centre by 0.1 eV, or by 0.3 for an early metal's d and 0.7 for a metal's p."}, "notes": ["Our DFT code projects the states on free atoms' orbitals, made orthogonal by Löwdin's method, and our own script averages over energy, so counts and shares are approximate.", "A shell's centre is the mean energy of the middle 80% of its filled states, over all its element's atoms, and its marks are the means around their 10% and 90% points. Its count includes its share of the bonds, so a formally empty shell has one too.", "In our tests against measurement (in arXiv:1505.05245 and arXiv:2007.11150), r²SCAN put the d states of Zn and Cd 1.6 to 3.2 eV too high.", "Energies are from the Fermi level, and states are counted down to −17 eV. A shell may have gaps between its marks, so its centre is a mean and needn't be a level. Weight in a distant band can pull a mark far out, and the centre too.", "Densities of states are of both spins, and are converged to about 5%, except beside narrow peaks and in dips. Those at the Fermi level are averaged over about 0.1 eV, so beside a steep edge they take in its tail.", "The rest of the states lies in shells that aren't named, such as most elements' outer s, or in no orbital, as between the atoms. Most metals' empty p shells aren't projected on, so their neighbours' counts and shares take in part of that weight.", "The d shell of Sc is wide enough to take in part of the neighbours' states, so its weight in the filled states and at the Fermi level can be too high."], "caution": "The crystal's structure or ground state is in some doubt; see the notes after the results.", "structure": {"cell": {"a": 5.22, "b": 5.329, "c": 7.423}, "sites": [["Sc", "4e", 0, 0.25, 0.6256], ["Zn", "4c", 0.25, 0.25, 0.25], ["Al", "4a", 0, 0, 0]], "relaxed_in": "r²SCAN", "starting_structure": "a calculated one from the Alexandria database"}, "values": {"filled_shells": {"Sc 3d": {"electrons_per_atom": 2.0, "centre_eV": -1.43, "lower_mark_eV": -4.8, "upper_mark_eV": -0.2}, "Zn 3d": {"electrons_per_atom": 9.9, "centre_eV": -7.57, "lower_mark_eV": -8.0, "upper_mark_eV": -7.2}, "Al 3p": {"electrons_per_atom": 2.9, "centre_eV": -3.23, "lower_mark_eV": -7.3, "upper_mark_eV": -0.8}}, "states_at_the_fermi_level_per_eV_per_atom": 0.73, "mean_states_per_eV_per_atom_in_ranges_from_the_fermi_level": {"−1.5 to 0 eV": 0.53, "−0.3 to 0 eV": 0.73, "0 to 0.3 eV": 0.77, "0 to 1.5 eV": 0.53}, "shares_at_the_fermi_level_percent": {"Sc 3d": 66, "Al 3p": 15, "Zn 3d": 1, "the rest": 18}, "states_at_the_fermi_level_per_eV_per_atom_of_its_element": {"Sc 3d": 1.45, "Zn 3d": 0.02, "Al 3p": 0.32}}, "ground_state": {"method": "r²SCAN", "program": "our DFT code", "energy_above_hull_meV_per_atom": 15, "magnetic_order": "none"}, "notes_on_the_results": {"notes": ["Within 1.5 eV of the Fermi level the density of states, per eV and atom and averaged over about 0.1 eV, is highest (0.78) at +0.15 eV. It stays above half of that from −2.43 to +1.03 eV, which reaches beyond those 1.5 eV. Within 1.5 eV of the Fermi level it is lowest (0.13) at +1.15 eV.", "The remaining notes are on the crystal's structure and ground state.", "The crystal lies 15 meV per atom above another structure of this formula, one from our own calculations in space group P6_3mc."]}, "run_times": {"this_property": ["Our DFT code, r²SCAN single point with density of states (6 atoms, 8×8×8 k-mesh, 15×15×15 k-mesh for the density of states): 12 s on 16 vCPUs (AMD EPYC)."]}}